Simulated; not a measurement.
{"formula": "Al2O3", "space_group": "Pbcn", "property": "band gap", "method": {"name": "HSE06, without phonons or spin–orbit coupling, but for the values that name the coupling", "program": "dft"}, "values": {"band_gap_eV": 7.5, "gap_type": "direct", "valence_top_at": "Γ", "conduction_bottom_at": "Γ", "least_direct_gap_eV": 7.5, "band_gap_with_spin_orbit_eV": 7.49}, "measured": ["Measured on Al2O3 (phase not stated): band gap 8.7 eV (approximate value).", "Measured on Al2O3 (α, R-3c): band gap 8.8 eV (direct).", "Measured on Al2O3 (R-3c): band gap 9.0 eV.", "Measured on Al2O3 (phase not stated): band gap 8.7 eV.", "Measured on Al2O3 (α, R-3c): band gap 8.8 eV (300 K)."], "structure": {"cell": {"a": 7.018, "b": 4.798, "c": 4.939}, "sites": [["Al", "8d", 0.1093, 0.2479, 0.031], ["O", "4c", 0, 0.9501, 0.25], ["O", "8d", 0.1541, 0.393, 0.3981]], "relaxed_in": "r²SCAN", "starting_structure": "a calculated one from the Materials Project"}, "ground_state": {"method": "r²SCAN", "program": "dft", "energy_above_hull_meV_per_atom": 101, "band_gap_eV": 6.57, "magnetic_order": "none"}, "notes_on_the_results": {"notes": ["The gap with spin–orbit coupling is HSE06's, less the 0.01 eV that the coupling takes from the gap in r²SCAN on this structure.", "The remaining notes are on the crystal's structure and ground state.", "The crystal lies 101 meV per atom above another structure of this formula, a measured one (COD 2300448) in space group R-3c."], "on_the_method": {"known_error": "In our tests on 19 crystals other than halides to which it gave over 6 eV, HSE06 missed the measured gap, mostly an edge of absorption, by 0.65 eV on average, and was usually too narrow."}}, "run_times": {"this_property": ["HSE06 single point (20 atoms, 32 k-points): 22 s on 16 vCPUs (AMD EPYC).", "r²SCAN+SOC single point with band energies (20 atoms, 72 k-points, with a search for the band edges): 2.6 min on 16 vCPUs (AMD EPYC).", "Together these used 48 vCPU-minutes.", "Of these, the runs added for a study of the band edges with spin–orbit coupling used 42 vCPU-minutes."]}}